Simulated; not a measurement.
{"formula": "ZrTe2Br2", "space_group": "C2/m", "property": "band gap", "method": {"name": "HSE06, without phonons or spin–orbit coupling, but for the values that name the coupling", "program": "dft", "known_error": "In our tests on 27 semiconductors to which it gave under 1 eV, HSE06 missed the measured gap by 0.2 eV on average."}, "notes": ["HSE06's band edges were sought on its k-mesh, at points where the ground state's bands lie at or near their edges, and where its own levels pointed to a narrower gap. So a place that symmetry doesn't fix is usually taken from those bands, and is only rough.", "The change that spin–orbit coupling makes to the gap is from HSE06 made self-consistent with it.", "Coordinates of k are in the reciprocal axes of the conventional cell."], "values": {"band_gap_eV": 0.73, "gap_type": "indirect", "valence_top_at": "near k = (0.29, 0.95, −0.25)", "conduction_bottom_at": "near k = (0.51, 0.04, −0.49)", "least_direct_gap_eV": 0.82, "least_direct_gap_at": "near k = (0.49, 0, −0.52)", "band_gap_with_spin_orbit_eV": 0.71, "least_direct_gap_with_spin_orbit_eV": 0.77}, "structure": {"cell": {"a": 6.956, "b": 13.037, "c": 7.446, "beta": 114.06}, "sites": [["Zr", "4g", 0, 0.1443, 0], ["Te", "4i", 0.1361, 0, 0.3476], ["Te", "4i", 0.3609, 0, 0.1261], ["Br", "8j", 0.2181, 0.2171, 0.767]], "relaxed_in": "r²SCAN+rVV10", "starting_structure": "a calculated one, made by putting other elements into a structure from the Materials Project or the Crystallography Open Database and relaxing it with the learned potential PET-OMat"}, "ground_state": {"method": "r²SCAN+rVV10", "program": "dft", "energy_above_hull_meV_per_atom": 30, "band_gap_eV": 0.34, "band_gap_with_spin_orbit_eV": 0.32, "magnetic_order": "none"}, "notes_on_the_results": {"notes": ["At their nearest, the two edges' k-points lie 0.24 Å⁻¹ apart.", "The coupling changes the ground state's gap by at most a third, and on average narrows its direct gaps by under a third of the least one, so the bands are taken not to be inverted by it."]}, "run_times": {"this_property": ["HSE06 single point with band energies, 3 runs (10 atoms): from 16 s (20 k-points, bands at 5 k-points) to 33 s (60 k-points, bands at 6 k-points) on 16 vCPUs (Intel Xeon), summing to 76 s.", "HSE06+SOC single point with band energies (10 atoms, 36 k-points, bands at 5 k-points): 1.9 min on 32 vCPUs (Intel Xeon).", "Together these used 81 vCPU-minutes."]}}